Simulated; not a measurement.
{"formula": "KClO4", "space_group": "F-43m", "property": "Raman spectrum", "method": {"name": "harmonic modes at Γ, from force constants, Born charges and Raman tensors by perturbation theory in r²SCAN, with Placzek's formula for a powder's areas at 532 nm and 300 K, off resonance", "program": "The DFT code, with our own scripts for the modes, their symmetries and their areas", "known_error": "In our tests on 40 insulators, half of 110 measured Raman lines were met within 1.4%, and nine in ten within 7%; none of those crystals had an imaginary mode at Γ."}, "notes": ["Strongest means of largest area. Widths aren't calculated, and a narrow line may stand taller.", "Only a few kinds of bond are examined in naming a mode's motion, so it may also stretch others.", "Stability away from Γ wasn't calculated.", "The remaining notes are on the crystal's structure and ground state.", "A real form can lie above another if it is made at high pressure or temperature. DFT can also misrank two forms, as r²SCAN puts rutile above anatase, and hcp Co above bcc.", "The gap in r²SCAN is typically 20 to 30% too narrow, by our tests."], "caution": "Some of these results are doubtful; see the notes after them.", "values": {"lines_allowed_by_symmetry": 5, "strongest_line_cm-1": null, "strongest_line_percent_of_area": null, "strongest_line_efficiency_1e-9_per_cm_per_sr": null, "total_efficiency_1e-9_per_cm_per_sr": null, "lines": [{"frequency_cm-1": 68, "symmetry": "T2", "area_percent_of_strongest": null, "kinetic_energy_and_motion": "K 72%, O 19%"}, {"frequency_cm-1": 456, "symmetry": "E", "area_percent_of_strongest": null, "kinetic_energy_and_motion": "O 100%; bends ClO₄ groups"}, {"frequency_cm-1": 623, "symmetry": "T2", "area_percent_of_strongest": null, "kinetic_energy_and_motion": "O 79%, Cl 21%; bends ClO₄ groups"}, {"frequency_cm-1": 950, "symmetry": "A1", "area_percent_of_strongest": null, "kinetic_energy_and_motion": "O 100%; stretches Cl–O symmetrically"}, {"frequency_cm-1": 1105, "symmetry": "T2", "area_percent_of_strongest": null, "kinetic_energy_and_motion": "O 56%, Cl 44%; stretches Cl–O antisymmetrically"}], "optical_modes_by_where_symmetry_allows_them": {"Raman": "A1 + E", "Raman and infrared": "3T2", "neither Raman nor infrared": "T1"}, "mean_electronic_permittivity": 2.04}, "structure": {"cell": {"a": 7.459}, "sites": [["K", "4a", 0, 0, 0], ["Cl", "4b", 0.5, 0.5, 0.5], ["O", "16e", 0.3877, 0.3877, 0.3877]], "relaxed_in": "r²SCAN", "starting_structure": "a calculated one from the Materials Project"}, "ground_state": {"method": "r²SCAN", "program": "dft", "energy_above_hull_meV_per_atom": 86, "magnetic_order": "none"}, "notes_on_the_results": {"notes": ["By the unsettled areas, the line of largest area, at 950 cm⁻¹ and of symmetry A1, has an efficiency of 99.0 × 10⁻⁹ per cm and steradian, and 58% of the area of all the transverse lines. Together, they have 169 × 10⁻⁹ per cm and steradian.", "No strongest line or area counts as a value, since the structure is unstable as calculated.", "In the vibration at 950 cm⁻¹, with the largest move of an atom taken as 0.1 Å, the first-order changes of length include +0.10 Å for Cl–O (1.45 Å long).", "An imaginary frequency means that in r²SCAN the crystal would distort along that vibration. Moving the atoms along the vibration at 90i cm⁻¹ would lower the space group to I-4, R3 or Cm, or further, depending on how its components are combined.", "Polar modes are given at their transverse frequencies, with only the Raman area that is scattered within about 15 cm⁻¹ of those. Their longitudinal and oblique waves scatter at other frequencies, up to 1167 cm⁻¹, and are left out of the lines, the total and the shares.", "An imaginary mode, T1 at 90i cm⁻¹, isn't Raman-active, and so isn't among the lines.", "The remaining notes are on the crystal's structure and ground state.", "Another structure of this formula, a measured one (COD 9011079) in space group Pnma, lies 58 meV per atom below the crystal."]}, "run_times": {"this_property": ["r²SCAN DFPT Γ-point phonons, permittivity and Born charges with their ground state (6 atoms, 5×5×5 k-mesh, further k-points of its own for the field's response): 10 s on 4 vCPUs (AMD EPYC).", "r²SCAN DFPT Raman tensors and χ⁽²⁾ with their ground state (6 atoms, 3×3×3 k-mesh, 4×4×4 k-mesh for the density and further k-points of its own for the field's response): 12 s on 16 vCPUs (Intel Xeon).", "Together these used 3.9 vCPU-minutes."]}}